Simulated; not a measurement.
{"formula": "BaMgCu2", "space_group": "P6_3/mmc", "property": "orbital make-up of the electronic states", "method": {"name": "r²SCAN, with Löwdin's projections of the states", "program": "our DFT code", "known_error": "In our tests on 61 crystals, our DFT code and VASP agreed within 0.05 eV on a centre and 1 point on a share nine times in ten, but another choice of orbitals often changes a share by 10 to 60% of itself, and typically moves a centre by 0.1 eV, or by 0.3 for an early metal's d and 0.7 for a metal's p."}, "notes": ["Our DFT code projects the states on free atoms' orbitals, made orthogonal by Löwdin's method, and our own script averages over energy, so counts and shares are approximate.", "A shell's centre is the mean energy of the middle 80% of its filled states, over all its element's atoms, and its marks are the means around their 10% and 90% points. Its count includes its share of the bonds, so a formally empty shell has one too.", "Energies are from the Fermi level, and states are counted down to −12 eV, or −17 for Ba 5p. A shell may have gaps between its marks, so its centre is a mean and needn't be a level. Weight in a distant band can pull a mark far out, and the centre too.", "Densities of states are of both spins, and are converged to about 5%, except beside narrow peaks and in dips. Those at the Fermi level are averaged over about 0.1 eV, so beside a steep edge they take in its tail.", "The empty d shell of Ba is projected on for the shares, and not for the counts.", "The d shell of Ba is wide enough to take in part of the neighbours' states, so its weight at the Fermi level can be too high.", "These states are calculated without spin–orbit coupling, which would split Ba 5p."], "caution": "Some of these results are doubtful; see the notes after them.", "structure": {"cell": {"a": 4.54, "c": 11.163}, "sites": [["Ba", "2c", "1/3", "2/3", 0.25], ["Mg", "2a", 0, 0, 0], ["Cu", "4f", "1/3", "2/3", 0.5299]], "relaxed_in": "r²SCAN", "starting_structure": "a calculated one from the Alexandria database"}, "values": {"filled_shells": {"Ba 5p": {"electrons_per_atom": 6.0, "centre_eV": -14.18, "lower_mark_eV": -14.3, "upper_mark_eV": -14.1}, "Cu 3d": {"electrons_per_atom": 9.9, "centre_eV": -3.0, "lower_mark_eV": -3.6, "upper_mark_eV": -2.4}}, "states_at_the_fermi_level_per_eV_per_atom": 0.57, "mean_states_per_eV_per_atom_in_ranges_from_the_fermi_level": {"−1.5 to 0 eV": 0.4, "−0.3 to 0 eV": 0.42, "0 to 0.3 eV": 0.67, "0 to 1.5 eV": 0.72}, "shares_at_the_fermi_level_percent": {"Ba 5d": 40, "Cu 3d": 6, "the rest": 54}, "states_at_the_fermi_level_per_eV_per_atom_of_its_element": {"Ba 5d": 0.92, "Cu 3d": 0.065}}, "ground_state": {"method": "r²SCAN", "program": "our DFT code", "energy_above_hull_meV_per_atom": 61, "magnetic_order": "none"}, "notes_on_the_results": {"notes": ["Within 1.5 eV of the Fermi level the density of states, per eV and atom and averaged over about 0.1 eV, is highest (1.12) at +0.95 eV. It stays above half of that from +0.63 to +1.18 eV. Within 1.5 eV of the Fermi level it is lowest (0.36) at −1.15 eV.", "The rest of the states lies in shells that aren't named, such as most elements' outer s, or in no orbital, as between the atoms. At the Fermi level it is so large that the named shells are a poor description. Most metals' empty p shells aren't projected on, so their neighbours' counts and shares take in part of that weight."]}, "run_times": {"this_property": ["Our DFT code, r²SCAN single point with density of states, 2 runs (8 atoms, 324 k-points, 1,734-point k-mesh for the density of states): 42 to 44 s each on 4 vCPUs (AMD EPYC).", "Of these, the runs added for the analysis of the shells (methods run: r²SCAN) used 2.8 vCPU-minutes.", "Of these, the runs added for the analysis of the Fermi level (methods run: r²SCAN) used 2.9 vCPU-minutes.", "A calculation may also rest on runs that weren't added for it."]}}